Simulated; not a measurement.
{"series": "Selective deposition: a molecule's loss from a layer of BuSH [butanethiol] on bare Mo(110), by each co-reactant", "what_changes": "the co-reactant", "about": "These values are gathered from the members' own records, and the series may have further members that aren't given here. A pair of members is compared in the methods that have both. The methods disagree on it if two put it in opposite orders, each by more than any stated margin, and it's otherwise too close to tell if one is within that margin. Signs are counted likewise. A percentage is null where the mean size is within the margin. Agreement between methods doesn't show that they're right.", "quantities": [{"quantity": "the energy of the fastest reaction's top, from the reactants, in eV", "methods_and_checks": ["Each member is the first loss from one small, full layer, of a molecule from its better-held half (or of the nearest pairs, for a disulfide). A molecule's going back as it came is left out of the losses by heat. Which sorts were searched depends on what lies near those molecules, such as a proton of the face's, so a difference between members may be their packings' doing. A lower path, or another reaction altogether, may exist. Plane-wave PAW DFT on slabs in the DFT code. Learned potentials proposed the structures, r²SCAN+rVV10 converged them, and any other method is a single point on those. Energies have no zero-point terms. The fastest of the searched reactions is taken for each member, by transition-state theory at 250 °C and 10 Pa, so its sort can change along the series. No rate can exceed the gas's collisions with a site. A star marks what is bound to the surface, and an amorphous face is one small patch, whose sites may not be typical. A product can fall back until its by-product leaves, or until a further step uses it up, which is assumed to take a second. An H atom that splits off an arriving molecule on a metal is assumed not to return. This method's transition states missed our check against measurements: r²SCAN+rVV10 put 18 of 19, mostly of small molecules on silicon and metals, lower against the gas than experiments do, and was off by 0.38 eV on average (76% of their mean size, or 3.7 decades in a rate at 250 °C), and rev-vdW-DF2 by 0.30 eV (59%). A second check judged r²SCAN+rVV10's mean errors by pass marks that we fixed beforehand. Its measurements are mostly of small molecules, and its desorptions mostly of weakly bound ones, near 200 K. The 55 free-energy barriers to desorption from metals were 22% off, mostly too high, which passes, but is no better than guessing one value for all (rev-vdW-DF2 was 30% off, mostly too low, and misses). Without Au and Ag r²SCAN+rVV10's error is 32%, which would miss. The 31 on bare oxides and graphite were 18% off, which passes (rev-vdW-DF2 was 29% off, and misses). The 20 prefactors of desorption were 1.5 decades off, mostly too high, which only just passes, but is no better than guessing one value for all. The 16 free-energy barriers to a first reaction on metals were 26% off, mostly too low, which misses (rev-vdW-DF2 was 26% off, mostly too low, and misses). The 14 free-energy barriers to a layer's decomposition on metals were 51% off, mostly too high, which misses, and is no better than guessing one value for all (rev-vdW-DF2 was 50% off, and misses). The worst was four times too high, in a perfect layer that left its fragments no free site, and 3 more layers gave no value. The 10 chances that a precursor reacts at a collision were 4.2 decades off, too high in 8, which misses, and is no better than guessing one value for all (rev-vdW-DF2 was 4.0 decades off, too high in 8, and misses). About half of those references are our estimates from the dose that saturates a face, whereas the calculation is for its best site. The 12 chances that H₂ or CH₄ reacts at a collision with a metal were 1.6 decades off, too high in 12, which passes (rev-vdW-DF2 was 1.0 decades off, too high in 10, and passes). The 43 full layers' densities were 27% off, which misses. On metals the outcome was right for 42 of 43 molecules that react on heating, and 18 of 27 that leave whole, which misses. Another 5 of its slowest cases hadn't ended. No rate was checked for a precursor of Mo, Ru or Hf, on a native oxide, or for any precursor on a layer. These are calculated steps on ideal slabs, and no forecast of whether or where a film grows, even where the methods agree. A rule that we built on such steps called 22 of 50 published cases of selective deposition rightly (44%), where always saying “no selectivity” gets 25."], "members": [{"member": "H₂ [hydrogen]", "note": "C₄H₉S* + H₂ → BuSH + H*. Its saddle is that of one stage of the reaction, and wasn't joined to the reactants and the product, so a higher one may lie on the way. The saddle relaxes back to a split H₂, whose energy is known only in r²SCAN+rVV10. The other methods' rates shift that by their median difference in 35 like losses on this face. In r²SCAN+rVV10 its products lie 1.26 eV above that top, which can matter more to its rate. Its cell is the wider one. The layer is crowded, in that its weakest molecule gains 0.7 eV less than a lone one in r²SCAN+rVV10. Any one molecule's loss can relieve that, so a fast loss may only thin the layer.", "r²SCAN+rVV10": 0.62, "rev-vdW-DF2": 0.71, "optB88-vdW": 0.86}, {"member": "H₂O [water]", "note": "C₄H₉S* + H₂O → BuSH + OH*. A stretch of its way has no located saddle, and a higher one may lie there. In r²SCAN+rVV10 its products lie 1.15 eV above that top, which can matter more to its rate. Its cell is the wider one. The layer is crowded, in that its weakest molecule gains 0.7 eV less than a lone one in r²SCAN+rVV10. Any one molecule's loss can relieve that, so a fast loss may only thin the layer. ", "r²SCAN+rVV10": 0.5, "rev-vdW-DF2": 0.53, "optB88-vdW": 0.49}], "agreement": {"margin": 0.03, "all methods": {"on_each_member's_sign": {"agree": 2, "disagree": 0}, "on_each_pair's_order": {"agree": 1, "disagree": 0}}, "rev-vdW-DF2 against r²SCAN+rVV10": {"on_each_member's_sign": {"agree": 2, "disagree": 0}, "on_each_pair's_order": {"agree": 1, "disagree": 0}, "mean_difference": 0.06, "mean_absolute_difference_as_percent_of_the_mean_size": 10.7, "mean_absolute_difference_in_changes_between_members_as_percent_of_their_mean_size": 50.0}, "optB88-vdW against r²SCAN+rVV10": {"on_each_member's_sign": {"agree": 2, "disagree": 0}, "on_each_pair's_order": {"agree": 1, "disagree": 0}, "mean_difference": 0.115, "mean_absolute_difference_as_percent_of_the_mean_size": 22.3, "mean_absolute_difference_in_changes_between_members_as_percent_of_their_mean_size": 208.3}}}, {"quantity": "the fastest reaction's effective free-energy barrier G at 250 °C and 10 Pa, in eV, such that its rate for a site is (kT/h) exp(−G/kT)", "methods_and_checks": ["Each member is the first loss from one small, full layer, of a molecule from its better-held half (or of the nearest pairs, for a disulfide). A molecule's going back as it came is left out of the losses by heat. Which sorts were searched depends on what lies near those molecules, such as a proton of the face's, so a difference between members may be their packings' doing. A lower path, or another reaction altogether, may exist. Plane-wave PAW DFT on slabs in the DFT code. Learned potentials proposed the structures, r²SCAN+rVV10 converged them, and any other method is a single point on those. Energies have no zero-point terms. The fastest of the searched reactions is taken for each member, by transition-state theory at 250 °C and 10 Pa, so its sort can change along the series. No rate can exceed the gas's collisions with a site. A star marks what is bound to the surface, and an amorphous face is one small patch, whose sites may not be typical. A product can fall back until its by-product leaves, or until a further step uses it up, which is assumed to take a second. An H atom that splits off an arriving molecule on a metal is assumed not to return. This method's transition states missed our check against measurements: r²SCAN+rVV10 put 18 of 19, mostly of small molecules on silicon and metals, lower against the gas than experiments do, and was off by 0.38 eV on average (76% of their mean size, or 3.7 decades in a rate at 250 °C), and rev-vdW-DF2 by 0.30 eV (59%). A second check judged r²SCAN+rVV10's mean errors by pass marks that we fixed beforehand. Its measurements are mostly of small molecules, and its desorptions mostly of weakly bound ones, near 200 K. The 55 free-energy barriers to desorption from metals were 22% off, mostly too high, which passes, but is no better than guessing one value for all (rev-vdW-DF2 was 30% off, mostly too low, and misses). Without Au and Ag r²SCAN+rVV10's error is 32%, which would miss. The 31 on bare oxides and graphite were 18% off, which passes (rev-vdW-DF2 was 29% off, and misses). The 20 prefactors of desorption were 1.5 decades off, mostly too high, which only just passes, but is no better than guessing one value for all. The 16 free-energy barriers to a first reaction on metals were 26% off, mostly too low, which misses (rev-vdW-DF2 was 26% off, mostly too low, and misses). The 14 free-energy barriers to a layer's decomposition on metals were 51% off, mostly too high, which misses, and is no better than guessing one value for all (rev-vdW-DF2 was 50% off, and misses). The worst was four times too high, in a perfect layer that left its fragments no free site, and 3 more layers gave no value. The 10 chances that a precursor reacts at a collision were 4.2 decades off, too high in 8, which misses, and is no better than guessing one value for all (rev-vdW-DF2 was 4.0 decades off, too high in 8, and misses). About half of those references are our estimates from the dose that saturates a face, whereas the calculation is for its best site. The 12 chances that H₂ or CH₄ reacts at a collision with a metal were 1.6 decades off, too high in 12, which passes (rev-vdW-DF2 was 1.0 decades off, too high in 10, and passes). The 43 full layers' densities were 27% off, which misses. On metals the outcome was right for 42 of 43 molecules that react on heating, and 18 of 27 that leave whole, which misses. Another 5 of its slowest cases hadn't ended. No rate was checked for a precursor of Mo, Ru or Hf, on a native oxide, or for any precursor on a layer. These are calculated steps on ideal slabs, and no forecast of whether or where a film grows, even where the methods agree. A rule that we built on such steps called 22 of 50 published cases of selective deposition rightly (44%), where always saying “no selectivity” gets 25."], "members": [{"member": "H₂ [hydrogen]", "note": "C₄H₉S* + H₂ → BuSH + H*. Its saddle is that of one stage of the reaction, and wasn't joined to the reactants and the product, so a higher one may lie on the way. The saddle relaxes back to a split H₂, whose energy is known only in r²SCAN+rVV10. The other methods' rates shift that by their median difference in 35 like losses on this face. In r²SCAN+rVV10 its products lie 1.26 eV above that top, which can matter more to its rate. In r²SCAN+rVV10 that rate is 10^-10.2 s⁻¹. Its cell is the wider one. The layer is crowded, in that its weakest molecule gains 0.7 eV less than a lone one in r²SCAN+rVV10. Any one molecule's loss can relieve that, so a fast loss may only thin the layer.", "r²SCAN+rVV10": 2.42, "rev-vdW-DF2": 2.24, "optB88-vdW": 2.45}, {"member": "H₂O [water]", "note": "C₄H₉S* + H₂O → BuSH + OH*. A stretch of its way has no located saddle, and a higher one may lie there. In r²SCAN+rVV10 its products lie 1.15 eV above that top, which can matter more to its rate. In r²SCAN+rVV10 that rate is 10^-8.2 s⁻¹. Its cell is the wider one. The layer is crowded, in that its weakest molecule gains 0.7 eV less than a lone one in r²SCAN+rVV10. Any one molecule's loss can relieve that, so a fast loss may only thin the layer. ", "r²SCAN+rVV10": 2.21, "rev-vdW-DF2": 2.09, "optB88-vdW": 2.21}], "agreement": {"margin": 0.05, "all methods": {"on_each_member's_sign": {"agree": 2, "disagree": 0}, "on_each_pair's_order": {"agree": 1, "disagree": 0}}, "rev-vdW-DF2 against r²SCAN+rVV10": {"on_each_member's_sign": {"agree": 2, "disagree": 0}, "on_each_pair's_order": {"agree": 1, "disagree": 0}, "mean_difference": -0.15, "mean_absolute_difference_as_percent_of_the_mean_size": 6.5, "mean_absolute_difference_in_changes_between_members_as_percent_of_their_mean_size": 28.6}, "optB88-vdW against r²SCAN+rVV10": {"on_each_member's_sign": {"agree": 2, "disagree": 0}, "on_each_pair's_order": {"agree": 1, "disagree": 0}, "mean_difference": 0.015, "mean_absolute_difference_as_percent_of_the_mean_size": 0.6, "mean_absolute_difference_in_changes_between_members_as_percent_of_their_mean_size": 14.3}}}]}